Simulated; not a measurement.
{"formula": "Ti2RhPd", "space_group": "P4/mmm", "property": "altermagnetism and spin splitting", "method": {"name": "r²SCAN", "program": "dft", "known_error": "Its classing of a given order agreed with a second analysis for all 137 antiferromagnets in our tests, so it is as sure as the calculated order and structure."}, "notes": ["The remaining notes are on the crystal's structure and ground state.", "r²SCAN can give a metal moments that are too large, or that the real one lacks, and can choose the wrong order."], "values": {"is_altermagnet": false, "largest_spin_moment_within_a_sphere_μB": 0.48}, "structure": {"cell": {"a": 2.872, "c": 7.332}, "sites": [["Ti", "2g", 0, 0, 0.238], ["Rh", "1c", 0.5, 0.5, 0], ["Pd", "1d", 0.5, 0.5, 0.5]], "relaxed_in": "r²SCAN", "starting_structure": "a calculated one from the Alexandria database"}, "ground_state": {"method": "r²SCAN", "program": "dft", "energy_above_hull_meV_per_atom": 30, "magnetic_order": "antiferromagnetic"}, "notes_on_the_results": {"notes": ["In the calculated order, spins are parallel out to 2.87 Å, and opposed in all of the Ti–Ti pairs at 3.49 Å and in all at 3.84 Å. The real crystal's pattern can be another.", "It isn't an altermagnet, since an inversion takes one spin's atoms to the other's, which makes the two spins' bands the same at every k-point. None of the orders that were searched is one."]}}